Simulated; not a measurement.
{"formula": "Li5PtO4", "space_group": "P-1", "property": "relaxed structure and formation energy", "method": {"name": "r²SCAN", "program": "dft", "known_error": "On oxides and halides in our tests, it missed measured formation enthalpies by 0.07 eV per atom and volumes by 1% on average. Its competing phases and elements may have used any of our builds. Put on one zero, their energies agreed within 0.13 meV per atom in nine of ten, but about one magnetic run in fifty ended in another state."}, "notes": ["A learned potential took the relaxation's first steps, and DFT finished it. No distortion of lower symmetry was looked for, except any that an order of spins or orbitals brings, so the crystal may be unstable against one.", "The values with spin–orbit coupling rest on a further run, with no atom moved and the spins started along c. All the others leave it out.", "The hull is built from a list of measured and predicted phases of these elements, in the same method. Most of those were relaxed by a learned potential and then loosely by DFT, which in a few left the potential's cell as it was.", "In our tests the cohesive energies of 22 transition metals missed by 0.4 eV per atom on average, and a compound carries its elements' errors in proportion.", "A label such as Li1 counts that element's sites, in the structure's order.", "The formation energy is relative to bcc Li, fcc Pt and O₂ molecules.", "Its gap is called direct or indirect in the zone of the magnetic cell, which is twice as large as the crystal's primitive cell and folds its bands.", "The magnetic orders were compared without spin–orbit coupling, which is strong on Pt, and can change which is lowest.", "r²SCAN can choose the wrong magnetic order, or give one to a crystal that really has none."], "caution": "Some of these results are doubtful; see the notes after them.", "structure": {"cell": {"a": 3.492, "b": 5.002, "c": 5.632, "alpha": 89.57, "beta": 75.45, "gamma": 82.83}, "sites": [["Li", "1a", 0, 0, 0], ["Li", "2i", 0.3112, 0.9966, 0.3525], ["Li", "2i", 0.3116, 0.4763, 0.8549], ["Pt", "1g", 0, 0.5, 0.5], ["O", "2i", 0.1487, 0.1744, 0.6765], ["O", "2i", 0.2303, 0.3163, 0.1714]], "relaxed_in": "r²SCAN", "before_relaxation": {"source": "a calculated one from the Alexandria database", "space_group": "P-1", "cell": {"a": 3.549, "b": 5.094, "c": 5.727, "alpha": 89.16, "beta": 75.17, "gamma": 82.52}, "sites": [["Li", "1a", 0, 0, 0], ["Li", "2i", 0.3103, 0.9965, 0.3553], ["Li", "2i", 0.3139, 0.4708, 0.8524], ["Pt", "1g", 0, 0.5, 0.5], ["O", "2i", 0.1462, 0.173, 0.6798], ["O", "2i", 0.2274, 0.3185, 0.1745]]}}, "values": {"formation_energy_eV_per_atom": -1.646, "energy_above_hull_meV_per_atom": 75, "cohesive_energy_eV_per_atom": 4.14, "band_gap_eV": 0.26, "gap_is_direct": false, "least_direct_gap_eV": 0.3, "density_g_per_cm3": 5.17, "volume_Å3_per_atom": 9.44, "magnetic_order": "antiferromagnetic", "kind_of_order_is_decided_in_this_method": true, "net_moment_μB_per_formula_unit": 0.0, "formation_energy_with_spin_orbit_eV_per_atom": -1.653, "band_gap_with_spin_orbit_eV": 0.22, "dimensions_of_bonding": 3, "is_polar": false, "nearest_neighbours_Å": {"Li–O": 1.92, "Pt–O": 1.98}, "neighbours": {"Li1": "4 O (2 at 1.99 and 2 at 2.19 Å) [LiO₄ square, uneven bonds]", "Li2": "4 O (1 at 1.92, 1 at 1.94 and 2 at 1.95 Å) [LiO₄, with angles of 96 to 128°]", "Li3": "4 O at 1.92 to 2.08 Å, 2 Li at 2.36 and 2.37 Å and 1 Pt at 2.50 Å [LiO₄, with angles of 84 to 140°]", "Pt": "4 O (2 at 1.98 and 2 at 2.00 Å) and 2 Li at 2.50 Å [PtO₄ square]", "O1": "5 Li at 1.94 to 2.03 Å and 1 Pt at 1.98 Å", "O2": "5 Li at 1.92 to 2.19 Å and 1 Pt at 2.00 Å"}, "shortest_distances_of_other_pairs_Å": {"Pt–Pt": 3.49}, "lowest_mixture_of_other_formulas": [{"formula": "Li8PtO6", "space_group": "R-3", "share_of_atoms": 0.875, "formation_energy_eV_per_atom": -1.796, "structure_is_from": "the Materials Project"}, {"formula": "Li2PtO3", "space_group": "C2", "share_of_atoms": 0.1, "formation_energy_eV_per_atom": -1.495, "structure_is_from": "the Materials Project"}, {"formula": "Pt", "share_of_atoms": 0.025}], "energy_above_that_mixture_meV_per_atom": 75}, "notes_on_the_results": {"notes": ["Through its 4 O, Li1 shares edges with 4 Li, and corners with 8 Li (Li–O–Li 80 to 145°) and 4 Pt. Through their 4 O, Li2 and Li3 each share edges with 3 Li and 1 Pt, and corners with 10 Li (Li–O–Li 80 to 147°) and 2 Pt. Through its 4 O, Pt shares edges with 4 Li, and corners with 12 Li.", "Another structure of this formula, one built by analogy with a form of Li₅NiO₄, in space group Fmm2, lies 65 meV per atom above the crystal.", "Spin–orbit coupling changes the gap by at most a third, and on average narrows the direct gaps by under a third of the least one, so the bands are taken not to be inverted by it.", "Without a U, the gap in r²SCAN of a compound with moments on an open d shell can be several times too narrow."]}, "run_times": {"relaxation_and_ground_state": ["The learned potential PET-MAD, first guess at the structure, which DFT may not use (10 atoms): 10 s on 4 vCPUs (AMD EPYC).", "r²SCAN single point (10 atoms, 108 k-points, spin-polarised): 10 s on 4 vCPUs (Intel Xeon).", "r²SCAN single point, 18 runs: from 5 s (10 atoms, 360 k-points, spin-polarised, light settings) to 62 s (20 atoms, 540 k-points, spin-polarised) on 16 vCPUs, summing to 5.9 min.", "r²SCAN relaxation (10 atoms, 450 k-points, spin-polarised, 8 steps): 28 s on 16 vCPUs (Intel Xeon).", "r²SCAN single point with band energies, 4 runs (20 atoms, spin-polarised): from 13 s (72 k-points, bands at 13 k-points) to 75 s (540 k-points, bands at 356 k-points) on 16 vCPUs (Intel Xeon), summing to 3.4 min.", "r²SCAN+SOC single point with band energies, 2 runs (20 atoms, 72 k-points): 33 s (with a search for the band edges over many further k-points) and 41 s (bands at 13 k-points) on 16 vCPUs (Intel Xeon).", "Together these used 2.9 vCPU-hours."]}}